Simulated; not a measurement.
{"formula": "VCl3", "space_group": "P-1", "property": "relaxed structure and formation energy", "method": {"name": "r²SCAN+U+rVV10 (U = 1 eV on V)", "program": "dft", "known_error": "On oxides and halides with a U in our tests, it missed measured formation enthalpies by 0.03 eV per atom and volumes by 2% on average. Its competing phases and elements may have used any of our builds. Put on one zero, their energies agreed within 0.13 meV per atom in nine of ten, but about one magnetic run in fifty ended in another state."}, "notes": ["The hull is built from a list of measured and predicted phases of these elements, in the same method. Most of those were relaxed by a learned potential and then loosely by DFT, which in a few left the potential's cell as it was.", "The energies of the metals with a U, and of O₂, F₂ and Cl₂, each have a shift that is fitted to measured formation enthalpies.", "A label such as Cl1 counts that element's sites, in the structure's order.", "The formation energy is relative to V's fitted energy and Cl₂'s fitted energy.", "Its gap is called direct or indirect in the zone of the magnetic cell, which is twice as large as the crystal's primitive cell and folds its bands.", "In our tests on five chlorides and bromides, the gap in r²SCAN with a U was up to 1.5 eV too narrow.", "r²SCAN+U+rVV10 can choose the wrong magnetic order, or give one to a crystal that really has none.", "With a U, an order of the d orbitals can distort a crystal far more than it really does."], "caution": "Some of these results are doubtful; see the notes after them.", "values": {"formation_energy_eV_per_atom": -1.499, "energy_above_hull_meV_per_atom": 0, "band_gap_eV": 1.45, "gap_is_direct": false, "least_direct_gap_eV": 1.47, "density_g_per_cm3": 2.83, "volume_Å3_per_atom": 23.1, "magnetic_order": "antiferromagnetic", "kind_of_order_is_decided_in_this_method": true, "net_moment_μB_per_formula_unit": 0.0, "dimensions_of_bonding": 2, "is_polar": false, "nearest_neighbours_Å": {"V–Cl": 2.33}, "neighbours": {"V": "6 Cl (2 at 2.33, 2 at 2.40 and 2 at 2.43 Å) [VCl₆ octahedron, angles 84 to 96°]", "Cl1": "2 V at 2.33 and 2.43 Å (94° apart)", "Cl2": "2 V at 2.40 Å (96° apart)", "Cl3": "2 V at 2.33 and 2.43 Å (94° apart)"}, "shortest_distances_of_other_pairs_Å": {"V–V": 3.49}, "lowest_mixture_of_other_formulas": [{"formula": "V3Cl8", "space_group": "P-3m1", "share_of_atoms": 0.688, "formation_energy_eV_per_atom": -1.523, "structure_is_by_analogy": true}, {"formula": "VCl4", "space_group": "P2/m", "share_of_atoms": 0.312, "formation_energy_eV_per_atom": -1.225, "structure_is_by_analogy": true}], "energy_above_that_mixture_meV_per_atom": -68}, "measured": ["Measured at an unlisted temperature, in space group R-3: a = 6.012 Å and c = 17.340 Å (Klemm and Krose, Zeitschrift für anorganische und allgemeine Chemie 253, 218, 1947; COD 1536707). Cells that old were often given in kX units, and so may be 0.2% too short. The relaxed volume is 2.1% larger. The relaxed crystal is less symmetric than the measured one: its cell's shape differs by strains of up to 1.8%, and its atoms are displaced by up to 0.15 Å.", "The measured enthalpy of formation is −1.505 eV per atom, at 298 K, taken here to be of the form with space group R-3 (quoted by Wikipedia).", "The measured Weiss temperature is −30 K (quoted by McGuire, arXiv:1704.08225, 2017).", "The measured heat capacity is 23.3 J/(K·mol of atoms), at 298.15 K (quoted by the CRC Handbook of Chemistry and Physics, 2000).", "The measured standard entropy is 32.75 J/(K·mol of atoms), at 298.15 K (quoted by the CRC Handbook of Chemistry and Physics, 2000).", "A measured enthalpy of formation is usually for about 298 K, and from the elements in their standard states. It includes zero-point motion and the heat that the compound and its elements take up from 0 K, which a calculated formation energy leaves out.", "Measured on VCl3 (R-3): band gap 2.08 eV (film, 1 layer, 4.3 K, scanning tunnelling spectroscopy).", "Measured on VCl3 (R-3): density 2.87 g/cm³ (X-ray density).", "Measured on VCl3 (R-3): density 2.82 g/cm³ (293 K, pyknometry).", "Measured on VCl3 (R-3): formation enthalpy -573 kJ/mol, or -1.48 eV/atom (298 K).", "Measured on VCl3 (R-3): formation enthalpy -573 kJ/mol (298 K).", "Measured on VCl3 (BiI3 type, R-3): formation enthalpy -581 kJ/mol.", "Measured on VCl3 (R-3): volume 22.62 Å³/atom (diffraction)."], "structure": {"cell": {"a": 6.045, "b": 6.046, "c": 6.729, "alpha": 64.07, "beta": 63.37, "gamma": 61.17}, "sites": [["V", "2i", 0.1708, 0.171, 0.0005], ["Cl", "2i", 0.0661, 0.4189, 0.2364], ["Cl", "2i", 0.2229, 0.9326, 0.7671], ["Cl", "2i", 0.4251, 0.7763, 0.2366]], "relaxed_in": "r²SCAN+U+rVV10 (U = 1 eV on V)", "before_relaxation": {"source": "a measured one from the Crystallography Open Database", "space_group": "R-3", "cell": {"a": 6.012, "c": 17.34}, "sites": [["V", "6c", 0, 0, 0.1667], ["Cl", "18f", 0, 0.3333, 0.422]]}}, "notes_on_the_results": {"notes": ["DFT reaches this structure both by itself and after a learned potential has taken the relaxation's first steps. No distortion of lower symmetry was looked for, except any that an order of spins or orbitals brings, so the crystal may be unstable against one.", "The crystal's relaxation began in space group R-3 with 8 atoms in the primitive cell, and didn't keep that symmetry.", "Through its 6 Cl, V shares edges with 3 V.", "The strongest bonds, judged by their lengths, form layers, and the shortest contact between those is Cl–Cl at 3.61 Å.", "Another structure of this formula, one built by analogy with a form of CrCl₃, in space group C2/m, lies 4 meV per atom above the crystal, which counts as a tie, and has nearly the same volume.", "Occupations of the d shells' natural orbitals, out of 1 for each spin, with U = 1 eV on V: V, majority 0.99 × 2, 0.34, 0.25, 0.16 and minority 0.25, 0.21, 0.10, 0.06 × 2.", "The electrons with a U may settle in several states, and this is the lowest that a search found in this cell. The orbitals with a U have less symmetry than the starting structure, and the atoms were free to follow."]}, "run_times": {"relaxation_and_ground_state": ["r²SCAN+U+rVV10 single point (8 atoms, 4×4×4 k-mesh, spin-polarised): 29 s on 4 vCPUs (Intel Xeon).", "r²SCAN+U+rVV10 search for the lowest filling of the orbitals, 4 runs (spin-polarised, light settings): from 29 s (8 atoms, 16 k-points) to 2.5 min (8 atoms, 3×3×3 k-mesh) on 4 vCPUs (Intel Xeon), summing to 7.4 min.", "r²SCAN+U+rVV10 single point, 16 runs (8 atoms): from 8 s (4×4×4 k-mesh, spin-polarised) to 55 s (60 k-points, spin-polarised) on 4 vCPUs, summing to 7.9 min.", "r²SCAN+U+rVV10 single point, 16 runs (16 atoms, spin-polarised, light settings): from 4 s (18 k-points) to 16 s (32 k-points) on 16 vCPUs, summing to 3.1 min.", "r²SCAN+U+rVV10 relaxation, 7 runs (spin-polarised): from 5 s (8 atoms, 50 k-points, 4 steps) to 76 s (8 atoms, 4×4×4 k-mesh, 18 steps) on 16 vCPUs, summing to 3.9 min.", "r²SCAN+U+rVV10 single point with band energies, 2 runs (16 atoms, 108 k-points, spin-polarised): 22 s (bands at 76 k-points) and 26 s (bands at 77 k-points) on 16 vCPUs (Intel Xeon).", "Together these used 3.1 vCPU-hours."]}}